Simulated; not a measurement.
{"formula": "Mn3Sb2O4I4", "space_group": "Cmce", "property": "Bader charges", "method": {"name": "r²SCAN+U+rVV10 (U = 1.7 eV on Mn), with Bader's analysis of the density", "program": "our DFT code", "known_error": "In our tests on over 100 crystals, our DFT code's and VASP's mean charges of an element differed by 0.01 e in the median, and by about 0.3 e at most, in perchlorates, where our DFT code's match a calculation with all the electrons."}, "notes": ["A Bader charge is not an oxidation state: in a salt it's usually smaller, and in an alloy it also counts how the atoms share the space.", "Our own script averages the atoms' charges, and gives any maximum of the density on a bond between two like atoms of a non-metal or metalloid to those atoms.", "The values leave out spin–orbit coupling.", "The remaining notes are on the crystal's structure and ground state.", "In our tests on oxides, the gap in r²SCAN with a U missed measured ones by 0.5 eV on average, and was about as often too wide as too narrow.", "r²SCAN+U+rVV10 can choose the wrong magnetic order, or give one to a crystal that really has none."], "values": {"mean_charges_e": {"Mn": 1.38, "Sb": 1.87, "O": -1.34, "I": -0.63}, "mean_basin_volumes_Å3": {"Mn": 12.6, "Sb": 23.9, "O": 15.0, "I": 46.3}}, "structure": {"cell": {"a": 6.504, "b": 13.604, "c": 14.974}, "sites": [["Mn", "4a", 0, 0, 0], ["Mn", "8e", 0.25, 0.0115, 0.25], ["Sb", "8f", 0, 0.1012, 0.4449], ["O", "8d", 0.3082, 0, 0], ["O", "8f", 0, 0.0378, 0.3281], ["I", "8f", 0, 0.1335, 0.8417], ["I", "8f", 0, 0.1676, 0.1258]], "relaxed_in": "r²SCAN+U+rVV10 (U = 1.7 eV on Mn)", "starting_structure": "a calculated one from the Materials Project"}, "ground_state": {"method": "r²SCAN+U+rVV10", "program": "our DFT code", "energy_above_hull_meV_per_atom": 0, "magnetic_order": "antiferromagnetic"}, "run_times": {"this_property": ["Our DFT code, r²SCAN+U+rVV10 single point with Bader charges (26 atoms, 80 k-points, spin-polarised): 3.3 min on 16 vCPUs (AMD EPYC)."]}}